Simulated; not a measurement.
{"formula": "YCrW2O8", "space_group": "P2/c", "property": "magnetic ordering temperature, exchange couplings and magnons", "method": {"name": "r²SCAN+U (U = 1 eV on Cr and 3 eV on W) fit to collinear orders' energies, with a classical Monte Carlo", "program": "The DFT code and UppASD 6.0.2", "known_error": "On oxides and fluorides with a U it was mostly too low, and came within a quarter of the measured ordering temperature for 7 of 9 in our first test but only 1 of 11 in a second, where it gave 0.1 to 2 times the measured one, and it was far too high for a ferromagnetic iodide."}, "notes": ["The couplings are from the energies of collinear orders, with the relaxed crystal held. 24 runs were made, in cells of up to 48 atoms. The k-meshes have 32 to 72 points.", "The Curie–Weiss temperature is much rougher than an ordering temperature, and can have the wrong sign where couplings compete.", "A coupling's neighbours are the number of such pairs that an atom of its first site has, on average.", "With a U the couplings and magnons may still be too strong. Classical spins order too low, which can hide that in the temperature.", "The values leave out spin–orbit coupling.", "The remaining notes are on the crystal's structure and ground state.", "The gap in r²SCAN+U may be too narrow, but a U on Mo or W can also open a gap in a crystal that is really a metal.", "The magnetic orders were compared without spin–orbit coupling, which is strong on W, and can change which is lowest.", "r²SCAN+U can choose the wrong magnetic order, or give one to a crystal that really has none."], "caution": "Some of these results are doubtful; see the notes after them.", "structure": {"cell": {"a": 5.201, "b": 5.598, "c": 10.793, "beta": 116.23}, "sites": [["Y", "2e", 0, 0.1704, 0.25], ["Cr", "2f", 0.5, 0.8261, 0.25], ["W", "4g", 0.2441, 0.3333, 0.9965], ["O", "4g", 0.1765, 0.3992, 0.616], ["O", "4g", 0.2555, 0.1082, 0.1252], ["O", "4g", 0.2773, 0.1474, 0.8565], ["O", "4g", 0.3288, 0.3802, 0.4083]], "relaxed_in": "r²SCAN+U (U = 1 eV on Cr and 3 eV on W)", "starting_structure": "a calculated one from the Materials Project"}, "values": {"curie_temperature_K": 108, "mean_field_temperature_K": 185, "curie_weiss_temperature_K": 131, "model_keeps_the_order": true, "magnon_bandwidth_meV": 116, "spin_wave_stiffness_meV_Å2": 86, "exchange_stiffness_pJ_per_m": 1.2, "mean_spins_with_what_they_induce_μB": {"Cr": 3.0, "W": 1.0}, "chief_couplings": [{"pair": "W–W", "distance_Å": 3.18, "neighbours": 1, "J_meV": 0.7}, {"pair": "W–W", "distance_Å": 4.56, "neighbours": 1, "J_meV": 1.1}, {"pair": "W–W", "distance_Å": 4.92, "neighbours": 1, "J_meV": -1.5}, {"pair": "W–W", "distance_Å": 5.2, "neighbours": 2, "J_meV": 0.9}, {"pair": "W–W", "distance_Å": 5.6, "neighbours": 2, "J_meV": 0.41}, {"pair": "Cr–W", "distance_Å": 3.57, "neighbours": 2, "J_meV": 5.5}, {"pair": "Cr–W", "distance_Å": 3.7, "neighbours": 2, "J_meV": 17.7}, {"pair": "Cr–W", "distance_Å": 3.7, "neighbours": 2, "J_meV": 8.9}, {"pair": "Cr–W", "distance_Å": 3.76, "neighbours": 2, "J_meV": 2.7}, {"pair": "Cr–Cr", "distance_Å": 5.2, "neighbours": 2, "J_meV": -2.0}, {"pair": "Cr–Cr", "distance_Å": 5.74, "neighbours": 2, "J_meV": -0.9}]}, "ground_state": {"method": "r²SCAN+U", "program": "dft", "energy_above_hull_meV_per_atom": 82, "magnetic_order": "ferromagnetic"}, "notes_on_the_results": {"notes": ["They are fitted to E = −Σ J e·e over pairs of unit vectors, so a positive J favours parallel spins. There are 16 couplings, out to 5.7 Å, which take in those of longer bonds. Of the couplings, 5 are too small to tell from none, and taken as none. The fit misses the energies by 0.31 meV per spin, where those energies span 47 meV per spin. With only 7 of the couplings it misses by 0.80, so the others may be standing in for something else, and the results are rough.", "All of one atom's couplings add up to: Cr +63.8, W +37.7 meV.", "In the model this order is stable against every small turn, so no spiral, canting or other order lies lower.", "The magnons are from linear spin-wave theory without anisotropy. Their stiffness is the geometric mean of three principal values that run from 63 to 160 meV Å².", "With the same couplings, quantum spins that all had one S would have mean-field and Curie–Weiss temperatures (S + 1)/S times as large as these classical ones. But the model's moments differ in size, and if the real spins do too, no such factor holds.", "The remaining notes are on the crystal's structure and ground state.", "A U works against bonds between atoms of Mo or W, and favours moments in their place. In this crystal, atoms of Mo or W have moments, and their polyhedra share edges or faces. Not all such neighbours really bond. But if these do, their moments, their couplings and the gap may be false, and a form with shorter bonds may be more stable. An oxide may also seem much more stable than it is: of 36 with such moments, the U lowered the energy above the hull in 28, and by over 100 meV per atom in 11."]}, "run_times": {"this_property": ["r²SCAN+U single point, 24 runs (spin-polarised): from 15 s (24 atoms, 72 k-points) to 49 s (48 atoms, 45 k-points) on 16 vCPUs, summing to 11 min.", "UppASD, classical Heisenberg Monte Carlo temperature scan with the model's ground state and spin waves (6 spins and 34 couplings per cell, supercells of some thousands of spins): 12 s on 16 vCPUs (Intel Xeon).", "Together these used 3.1 vCPU-hours."]}}